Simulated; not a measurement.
{"formula": "C11H14BrNO2", "space_group": "P-1", "property": "spin–orbit splittings at the band edges", "method": {"name": "r²SCAN with spin–orbit coupling", "program": "dft", "known_error": "In our tests on 11 semiconductors with no atom heavier than tellurium, r²SCAN's split-off energies were typically 5% under the measured ones (in Carrier and Wei, arXiv:cond-mat/0403409), while its gaps are usually too narrow, and its spin splittings have had only one test against measurement (Sakano et al., arXiv:1205.3005)."}, "notes": ["The bands, and so the gap, were made self-consistent with spin–orbit coupling, with no atom moved.", "The crystal has an inversion, which with time reversal keeps every level twofold, so no band's spins are split.", "Coordinates of k are in the reciprocal axes of the conventional cell.", "The remaining notes are on the crystal's structure and ground state.", "In a crystal of molecules, the gap in r²SCAN+rVV10 was typically 35 to 45% narrower than by G₀W₀ in our tests."], "values": {"r²SCAN_gap_without_the_coupling_eV": 3.79, "r²SCAN_gap_with_the_coupling_eV": 3.79, "valence_top_at": "zone-boundary point k = (0.5, 0, 0)", "conduction_bottom_at": "near k = (0, 0.08, 0.5)", "valence_spin_splitting_meV": 0, "valence_spin_splitting_coefficient_α_eV_Å": 0, "conduction_spin_splitting_meV": 0, "conduction_spin_splitting_coefficient_α_eV_Å": 0}, "structure": {"cell": {"a": 7.192, "b": 8.332, "c": 9.55, "alpha": 76.55, "beta": 77.13, "gamma": 79.41}, "sites": [["C", "2i", 0.0128, 0.2113, 0.0459], ["C", "2i", 0.0182, 0.6375, 0.3225], ["C", "2i", 0.0402, 0.246, 0.5885], ["C", "2i", 0.0776, 0.784, 0.4966], ["C", "2i", 0.2056, 0.5522, 0.3134], ["C", "2i", 0.2029, 0.2386, 0.0766], ["C", "2i", 0.2639, 0.6993, 0.4864], ["C", "2i", 0.282, 0.4204, 0.2234], ["C", "2i", 0.303, 0.0736, 0.1523], ["C", "2i", 0.3285, 0.5869, 0.3935], ["C", "2i", 0.3358, 0.3034, 0.9327], ["H", "2i", 0.0263, 0.8715, 0.5692], ["H", "2i", 0.0165, 0.4219, 0.181], ["H", "2i", 0.042, 0.1276, -0.0312], ["H", "2i", 0.0675, 0.6716, 1.0005], ["H", "2i", 0.083, 0.3854, 0.7369], ["H", "2i", 0.078, 0.8449, 0.8532], ["H", "2i", 0.2138, 0.0259, 0.2569], ["H", "2i", 0.3532, 0.5325, 0.8292], ["H", "2i", 0.3244, -0.0184, 0.0832], ["H", "2i", 0.3582, 0.723, 0.5512], ["H", "2i", 0.3611, 0.2102, 0.8635], ["H", "2i", 0.442, 0.0872, 0.1725], ["H", "2i", 0.4747, 0.5236, 0.3828], ["H", "2i", 0.474, 0.3158, 0.956], ["O", "2i", 0.2524, 0.4593, 0.859], ["O", "2i", 0.4563, 0.3643, 0.2032], ["N", "2i", 0.1543, 0.3636, 0.1707], ["Br", "2i", 0.2911, 0.1219, 0.5843]], "relaxed_in": "r²SCAN+rVV10", "starting_structure": "a measured one from the Crystallography Open Database"}, "ground_state": {"method": "r²SCAN+rVV10", "program": "dft", "energy_above_hull_meV_per_atom": 188, "magnetic_order": "none"}, "notes_on_the_results": {"notes": ["Without the coupling, neither edge is a threefold level that lies clear of the other bands, so no split-off energy is given.", "The remaining notes are on the crystal's structure and ground state.", "Its volume ends 7% smaller than in the measured structure from which it began. The calculation leaves out thermal and zero-point expansion."]}, "run_times": {"this_property": ["r²SCAN single point, 2 runs (58 atoms): 6 s (18 k-points) and 26 s (90 k-points) on 16 vCPUs (AMD EPYC).", "r²SCAN single point with band energies, 3 runs (58 atoms, 18 k-points): from 12 s (bands at 15 k-points) to 17 s (bands at 95 k-points) on 16 vCPUs, summing to 43 s.", "r²SCAN+SOC single point with band energies (58 atoms, 18 k-points, with a search for the band edges over many further k-points): 19 s on 16 vCPUs (AMD EPYC).", "Together these used 25 vCPU-minutes."]}}